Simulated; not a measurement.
{"formula": "SrIrGe2Si", "space_group": "I4mm", "property": "Mössbauer parameters", "of": {"nucleus": "193Ir"}, "method": {"name": "r²SCAN", "program": "dft", "known_error": "These runs use's own PAW data, which differ from the ground state's."}, "notes": ["Spin–orbit coupling is left out, which can move the gradients at and beside Ir. In our tests it moved some heavy elements' by next to nothing, and Bi's in Bi₂Se₃ by over half."], "values": {"sites": {"Ir": {"isomer_shift_mm_per_s": 0.4, "quadrupole_splitting_mm_per_s": -0.53, "Vzz_1e21_V_per_m2": -3.42, "asymmetry": 0, "Vzz_axis": "along c (towards a neighbouring Si)"}}}, "structure": {"cell": {"a": 4.443, "c": 9.923}, "sites": [["Sr", "2a", 0, 0, 0], ["Ir", "2a", 0, 0, 0.3571], ["Ge", "4b", 0, 0.5, 0.2451], ["Si", "2a", 0, 0, 0.59]], "relaxed_in": "r²SCAN", "starting_structure": "a calculated one from the Open Quantum Materials Database"}, "ground_state": {"method": "r²SCAN", "program": "dft", "energy_above_hull_meV_per_atom": 69, "magnetic_order": "none"}, "notes_on_the_results": {"notes": ["The parameters are for atoms at rest. Velocities are for the γ ray of 73 keV. The splitting has the sign of eQVzz, for the ground level's tabulated quadrupole moment Q of +751 mb (Stone, IAEA, INDC(NDS)-0833, 2021).", "At Ir, a coarser mesh of k-points changes the quadrupole splitting by 0.04 mm/s.", "By Löwdin's projections in the DFT code, Ir's d orbitals hold 8.11 electrons, and dxy + dx²−y² − (dxz + dyz)/2 − dz² is −0.04, with z along the axis of Vzz. These counts move charge from anions to cations, so they compare only between sites with like neighbours, and to about 0.03 electron. A positive imbalance makes Vzz more positive, but uneven p orbitals, which aren't counted, often outweigh it.", "The isomer shift is against Ir metal, from the density at the nucleus by a straight line that is fitted to the measured shifts of 7 sites. So few sites make the known error itself unsure, and five of them are complex ions, which we calculated in salts of our own choice."]}, "run_times": {"this_property": ["r²SCAN single point with electric field gradients (5 atoms, 4,000 k-points): 91 s on 4 vCPUs (Intel Xeon).", "r²SCAN single point with electric field gradients on a coarser k-mesh as a check (5 atoms, 2,025 k-points): 57 s on 4 vCPUs (Intel Xeon).", "r²SCAN single point (5 atoms, 864 k-points): 18 s on 4 vCPUs (AMD EPYC).", "Together these used 11 vCPU-minutes."]}}